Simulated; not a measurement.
{"formula": "Hf3N2", "space_group": "R3m", "property": "optical response and colour of a metal", "method": {"name": "r²SCAN", "program": "dft", "known_error": "In our tests on 21 metals, its reflectance near 633 nm missed the measured one by 4 percentage points in the median, but by 19 to 28 in copper, TiN and AuAl₂, and in an earlier test by 38 in VN."}, "notes": ["The spectrum is that of independent particles, without local fields or spin–orbit coupling. The free electrons' damping isn't calculated, but taken as 0.1 eV. The transitions between bands are smeared by 0.1 eV, and their lifetimes, which would smooth peaks and dips, are left out.", "A reflectance is a flat surface's at normal incidence, and the colour is that of its mirror reflection in daylight. They and ε are means over polarisations. The film is free-standing and has that mean ε, and the sunlight is AM1.5G. The sphere is far smaller than the wavelength, and a value for a range is a mean over photon energy.", "The lowest plasmon is taken as the first energy at which ε₁ rises through zero with an ε₂ under 2, or under 5 if that zero is sharp. The strongest peak of energy loss can lie far higher. Over 8 eV ε₁ often grazes zero, so the plasmon can be many eV wide, and another zero could have counted. Its energy hasn't been tested against measurement."], "structure": {"cell": {"a": 3.184, "c": 23.752}, "sites": [["Hf", "3a", 0, 0, 0], ["Hf", "3a", 0, 0, 0.2222], ["Hf", "3a", 0, 0, 0.4459], ["N", "3a", 0, 0, 0.6105], ["N", "3a", 0, 0, 0.7258]], "relaxed_in": "r²SCAN", "starting_structure": "a calculated one from the Alexandria database"}, "values": {"unscreened_plasma_energy_of_free_electrons_eV": 3.25, "least_unscreened_plasma_energy_over_polarisations_eV": 2.96, "polarisation_of_plasmon_and_onset": "along c", "lowest_plasmon_eV": 14.82, "interband_onset_eV": null, "reflectance_percent": {"450 nm": 33, "550 nm": 47, "633 nm": 53, "650 nm": 52}, "permittivity_at_633_nm": {"ε1": -0.99, "ε2": 15}, "interband_ε2": {"0.5 eV": 59, "0.75 eV": 51, "1 eV": 37, "1.25 eV": 13, "1.5 eV": 13, "2 eV": 14, "3 eV": 8.0, "5 eV": 7.1}, "plasmonic_quality_−ε1/ε2_at_633_nm": 0.06, "colour_CIELAB": {"L*": 74, "a*": 2, "b*": 16, "C*": 16}, "sunlight_absorbed_by_an_opaque_piece_percent": 48, "daylight_through_a_10_nm_film_percent": 40, "width_of_hyperbolic_range_eV": 0.0, "absorption_of_a_small_sphere_in_water_um2_per_um3": {"400 to 700 nm": 22, "700 to 1350 nm": 6.5}, "mean_interband_ε2_from_800_to_2500_nm": 34}, "ground_state": {"method": "r²SCAN", "program": "dft", "energy_above_hull_meV_per_atom": 107, "magnetic_order": "none"}, "notes_on_the_results": {"notes": ["The free electrons' plasma energy is 3.25 eV (3.0 across c and 3.8 along c). The plasmon is given for light polarised along c, where the crystal conducts best. That polarisation's ε₁ first rises through zero at 0.34 eV, but with an ε₂ of 86 that is too damped to count as a plasmon. The lowest zero that is sharp, or has little loss, is the plasmon at 14.82 eV.", "Up to 8 eV, the mean ε₂ of the transitions between bands has local peaks of 63 at 0.6 eV, 16 at 1.8 eV, 8.6 at 3.2 eV and 8.7 at 4.7 eV. For light polarised along c, the ε₂ of the transitions between bands is already over 1 at 0.3 eV, the lowest energy that is looked at, so no onset is given. A clear window, in which it stays under 1 just above the plasmon, is looked for only where the plasmon lies under 5 eV.", "At 633 nm, by axis, ε is 2.1 + 17i across c and −7.2 + 12i along c. Depending on the polarisation, it reflects 49% across c and 60% along c, a contrast of 12 points by the unrounded values.", "Between 0.5 and 5 eV, a small sphere of it in water absorbs with its most prominent peak at 3.60 eV, where its cross-section for each volume is 32 μm² per μm³ and ε is 1.4 + 4.3i for the polarisation that absorbs most. The sphere's plasmon needs ε₁ near −3.5 and a small ε₂.", "From 1.26 eV to 2.13 eV, ε₁ is negative for one polarisation and positive for another, and that is the widest of several such stretches. But to count as hyperbolic it has to be larger in size than ε₂ in both, and no such range is 0.05 eV wide. Within that stretch it comes nearest at 1.48 eV, where ε is 9.0 + 14i across c and −12 + 9.7i along c.", "The remaining notes are on the crystal's structure and ground state.", "The crystal lies 107 meV per atom above another structure of this formula, one from the Materials Project in space group R-3m."]}, "run_times": {"this_property": ["r²SCAN single point with independent-particle optics (5 atoms, 1,024 k-points, 83 bands, k·p interpolation between the k-points): 65 s on 4 vCPUs (Intel Xeon)."]}}